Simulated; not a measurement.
{"material": "amorphous SiO₂/largely crystalline HfO₂ with an oxide layer of 50% Ga and 50% Mo", "family": "dipole layers between amorphous silica and largely crystalline hafnia", "design": {"dopant": "Ga", "codopant": "Mo", "share": 50}, "added_cations_1e14_per_cm2": {"Ga": 3.63, "Mo": 3.63}, "method": "Learned potentials made this structure. NEP89 quenched the two films, and PET-MAD relaxed them, and then, with every mass set to 25 u, melted the middle of the stack at 5000 K, held it at 3200 K for 4.5 ps, cooled it to 1400 K in 9 ps and then to 100 K, and relaxed it. r²SCAN at 500 eV (PAW, Γ point, dipole correction) then relaxed it for up to 12 steps, towards 0.12 eV/Å. Atoms tagged 0 stayed where the potentials put them, and those tagged 2 moved as one body. The undoped stacks' and crystalline oxides' values were calculated beforehand in the DFT code, with the same PAW files. A threshold shift is the vacuum step of a blank, which is the same stack with a layer of HfO₂, less this stack's.", "check_against_measurements": "This method missed its check: for six elements, differences between mean shifts were 0.32 V off, where 0.25 was allowed and predicting no change gives 0.44. That supports a large change's direction, and not its size. The other quantities are unchecked. No measured shift was compared for Ga. No measured shift was compared for Mo.", "limits": "There is no silicon channel, gate metal or fixed charge, and the layer was put at the interface by hand. The potentials have no explicit long-range electrostatics. PET-MAD's energies favour large dipoles more than r²SCAN's do, so it probably exaggerates differences between layers. The slab's free faces can set its gap. The melt's height is fixed by an assumed volume for each oxide, which the added thickness mostly repeats.", "note": "This is one small glass. Its step scatters from glass to glass by 0.6 to 1.2 V, depending on the layer, so only the mean of many is a prediction. A state's shares are as the DFT code divides it among the atoms, and another division would give other shares.", "zero_of_the_shifts": "The blank only adds HfO₂ to HfO₂, which should shift nothing, yet its vacuum step lies 0.26 ± 0.05 V from that of the stack with no layer, for an unknown cause. So the zero of these shifts is unsure by about that much, and those from the blank were mostly more negative than the measured ones.", "threshold_shift_of_all_cells_V": {"mean": -0.004, "standard_error": 0.075, "cells": 128, "mean_from_the_stack_with_no_layer": 0.261}, "r2SCAN": {"vacuum_step_hafnia_less_silica_eV": -2.338, "slab_gap_eV": 2.742, "highest_filled_state_shares": {"Si": 0.0, "O": 0.94, "Hf": 0.04, "Ga": 0.01, "Mo": 0.0}, "lowest_empty_state_shares": {"Si": 0.0, "O": 0.39, "Hf": 0.03, "Ga": 0.0, "Mo": 0.58}, "threshold_shift_V": 0.858, "largest_force_left_eV_per_angstrom": 0.058, "dopants": {"Ga": {"effective_coordination_number": 4.16, "oxygen_bond_angstrom": 1.861, "share_of_its_oxygens_on_Si": 0.44, "share_of_its_oxygens_on_Hf": 0.56}, "Mo": {"effective_coordination_number": 3.62, "oxygen_bond_angstrom": 1.765, "share_of_its_oxygens_on_Si": 0.25, "share_of_its_oxygens_on_Hf": 0.19}}, "Si_O_Si_bridges": 42, "oxygens_on_one_Si": 12, "O_O_bonds": 0}, "structure_from_the_learned_potentials": {"cell_angstrom": [10.5, 10.5, 30.0], "elements": "Si O Si O O O O O O Si O O Si O O O Si O O O Si O O O Si O O O O O Si O Si Si Si Si Si Si O O O O O Si Si O O O Si O O Si O Si Si O O Si O Si O O O O Si O O O O O Si O O Hf O O O O O O O O Hf Hf O Hf O O Hf O O O O O O O O O Hf Hf Hf Hf Hf Hf Hf O Hf O O O O O Hf Hf Hf Hf O O O Hf O O O Hf O O O Hf O O O O O Hf Hf O O O O Hf O Hf O O O Ga Mo Ga O Mo O O O O O O O O Ga O O O O Mo Ga O O O O Mo", "tags": "00101001100001000111111100000101000011100011011011010110011001000110111021122122111211212121211222121211122111121121221122221122221212211212122111111111111111111111111111", "positions_angstrom": [[4.132, 8.754, 6.072], [2.688, 8.373, 5.37], [7.563, 6.933, 14.288], [7.721, 10.191, 6.433], [7.417, 9.437, 11.47], [3.812, 10.216, 6.68], [1.936, 1.716, 6.19], [4.47, 2.731, 10.418], [3.255, 7.96, 16.795], [5.612, 3.394, 6.784], [0.353, 2.418, 8.28], [10.269, 0.332, 6.786], [8.254, 7.881, 8.607], [9.375, 2.959, 10.466], [8.756, 3.938, 8.042], [3.432, 5.638, 8.49], [9.342, 2.672, 8.873], [2.12, 3.586, 10.246], [1.228, 4.881, 12.492], [6.907, 3.472, 10.868], [4.623, 6.484, 10.835], [5.499, 5.376, 10.04], [7.952, 1.412, 12.039], [1.487, 6.143, 10.118], [0.407, 1.832, 6.742], [3.043, 1.366, 8.459], [9.001, 9.326, 8.59], [4.945, 4.82, 6.36], [0.233, 7.231, 5.691], [8.755, 7.037, 15.357], [9.237, 6.753, 6.13], [3.727, 7.578, 9.993], [8.638, 3.799, 6.415], [2.546, 6.866, 9.115], [3.883, 5.871, 6.935], [1.753, 7.31, 6.217], [2.083, 4.977, 11.117], [8.213, 2.952, 11.631], [1.752, 9.015, 12.184], [9.83, 2.774, 5.914], [2.514, 5.866, 6.04], [5.71, 3.415, 8.388], [8.563, 3.778, 12.988], [8.568, 10.451, 11.936], [7.04, 8.724, 6.214], [9.914, 10.468, 11.04], [1.499, 9.448, 9.545], [8.46, 1.379, 8.395], [5.629, 3.766, 9.95], [5.495, 2.934, 19.217], [4.424, 7.41, 6.96], [7.256, 7.821, 11.478], [5.634, 8.903, 5.41], [1.602, 5.315, 14.025], [7.731, 4.018, 14.419], [9.16, 6.843, 7.753], [8.917, 5.226, 5.702], [3.008, 2.23, 9.921], [7.936, 7.327, 10.084], [3.354, 1.25, 6.891], [6.888, 8.104, 7.735], [6.445, 8.049, 14.782], [7.098, 3.296, 6.118], [4.581, 2.198, 6.379], [8.854, 0.055, 7.545], [5.261, 8.578, 20.938], [6.158, 8.84, 17.502], [1.863, 7.658, 7.837], [9.084, 9.998, 13.433], [3.549, 5.541, 11.626], [2.994, 3.754, 15.987], [8.114, 7.74, 5.467], [9.151, 1.439, 24.576], [6.921, 1.512, 18.908], [5.562, 0.122, 19.595], [6.342, 1.437, 24.626], [9.152, 4.942, 24.574], [8.24, 8.329, 20.858], [1.412, 3.188, 22.814], [3.908, 8.438, 24.577], [6.15, 6.865, 19.495], [8.02, 4.987, 20.929], [1.745, 8.248, 18.812], [10.446, 10.186, 24.203], [1.947, 6.878, 14.192], [3.943, 3.238, 20.471], [3.902, 1.444, 24.572], [2.722, 4.857, 20.876], [7.78, 1.439, 23.103], [8.058, 3.252, 18.875], [3.944, 6.687, 22.617], [2.533, 2.935, 18.924], [9.158, 8.44, 24.576], [1.723, 2.753, 16.311], [0.212, 9.143, 19.637], [3.9, 4.942, 24.578], [6.341, 4.937, 24.627], [3.937, 3.195, 22.617], [6.62, 4.875, 19.071], [5.196, 6.688, 24.203], [6.698, 8.806, 19.508], [2.531, 4.94, 23.101], [9.269, 3.097, 20.516], [9.374, 6.464, 20.405], [4.403, 6.73, 20.611], [6.662, 3.189, 22.813], [10.449, 6.688, 24.198], [0.044, 4.6, 20.392], [5.607, 5.405, 17.453], [0.523, 0.837, 17.661], [2.458, 1.123, 10.977], [9.188, 3.187, 22.619], [1.608, 4.908, 19.027], [9.657, 6.036, 16.786], [7.779, 4.939, 23.102], [3.886, 10.115, 20.555], [9.191, 10.187, 22.619], [1.093, 4.939, 24.624], [8.576, 6.219, 18.533], [9.473, 10.357, 20.484], [1.092, 1.437, 24.63], [6.349, 8.44, 24.628], [6.666, 10.188, 22.811], [5.192, 3.189, 24.201], [5.256, 4.89, 20.649], [0.676, 7.364, 17.097], [6.667, 6.69, 22.816], [5.199, 10.187, 24.201], [1.416, 10.189, 22.814], [3.942, 10.185, 22.62], [5.517, 0.164, 14.982], [9.192, 6.69, 22.616], [0.858, 9.49, 15.33], [2.535, 8.44, 23.103], [2.528, 1.439, 23.104], [3.173, 1.441, 21.05], [6.709, 2.806, 14.491], [1.418, 6.69, 22.809], [0.73, 6.691, 19.612], [10.442, 3.187, 24.203], [2.652, 10.222, 18.937], [7.784, 8.439, 23.104], [1.099, 8.437, 24.626], [2.739, 8.378, 20.848], [8.044, 7.264, 12.77], [4.092, 6.364, 17.259], [1.285, 10.17, 11.044], [1.815, 7.898, 15.648], [9.867, 1.694, 15.406], [2.153, 1.259, 17.782], [6.584, 1.123, 17.035], [2.858, 4.36, 14.494], [5.706, 7.382, 11.637], [8.668, 4.178, 15.784], [3.203, 6.589, 18.971], [4.311, 2.922, 16.251], [10.476, 1.548, 20.369], [7.89, 1.484, 20.98], [10.44, 3.384, 16.026], [2.991, 0.519, 16.517], [0.402, 4.99, 15.085], [0.117, 4.409, 17.673], [2.799, 4.991, 17.061], [10.388, 0.24, 14.509], [5.683, 1.945, 15.656], [0.904, 0.912, 13.336], [8.117, 10.273, 19.012], [6.944, 5.444, 14.283], [8.253, 9.894, 15.865], [6.593, 9.547, 15.895]]}, "structure_after_r2SCAN": {"cell_angstrom": [10.5, 10.5, 30.0], "elements": "Si O Si O O O O O O Si O O Si O O O Si O O O Si O O O Si O O O O O Si O Si Si Si Si Si Si O O O O O Si Si O O O Si O O Si O Si Si O O Si O Si O O O O Si O O O O O Si O O Hf O O O O O O O O Hf Hf O Hf O O Hf O O O O O O O O O Hf Hf Hf Hf Hf Hf Hf O Hf O O O O O Hf Hf Hf Hf O O O Hf O O O Hf O O O Hf O O O O O Hf Hf O O O O Hf O Hf O O O Ga Mo Ga O Mo O O O O O O O O Ga O O O O Mo Ga O O O O Mo", "tags": "00101001100001000111111100000101000011100011011011010110011001000110111021122122111211212121211222121211122111121121221122221122221212211212122111111111111111111111111111", "positions_angstrom": [[4.132, 8.754, 6.072], [2.688, 8.373, 5.37], [7.566, 6.679, 14.183], [7.721, 10.191, 6.433], [7.387, 9.316, 11.446], [3.812, 10.216, 6.68], [1.936, 1.716, 6.19], [4.459, 2.662, 10.424], [3.158, 7.552, 16.759], [5.612, 3.394, 6.784], [0.353, 2.418, 8.28], [10.269, 0.332, 6.786], [8.254, 7.881, 8.607], [9.391, 2.914, 10.466], [8.756, 3.938, 8.042], [3.432, 5.638, 8.49], [9.342, 2.672, 8.873], [2.129, 3.575, 10.148], [1.155, 4.698, 12.392], [6.902, 3.38, 10.856], [4.59, 6.419, 10.865], [5.472, 5.303, 10.096], [7.951, 1.282, 11.941], [1.469, 6.128, 10.097], [0.407, 1.832, 6.742], [3.043, 1.366, 8.459], [9.001, 9.326, 8.59], [4.945, 4.82, 6.36], [0.233, 7.231, 5.691], [8.757, 6.735, 15.257], [9.237, 6.753, 6.13], [3.73, 7.534, 10.021], [8.638, 3.799, 6.415], [2.546, 6.866, 9.115], [3.883, 5.871, 6.935], [1.753, 7.31, 6.217], [2.046, 4.93, 11.058], [8.209, 2.833, 11.591], [1.88, 9.0, 12.293], [9.83, 2.774, 5.914], [2.514, 5.866, 6.04], [5.71, 3.415, 8.388], [8.567, 3.589, 12.98], [8.548, 10.315, 11.91], [7.04, 8.724, 6.214], [9.943, 10.278, 11.097], [1.597, 9.306, 9.658], [8.46, 1.379, 8.395], [5.615, 3.701, 9.958], [5.435, 2.447, 19.087], [4.424, 7.41, 6.96], [7.239, 7.702, 11.45], [5.634, 8.903, 5.41], [1.556, 4.998, 13.94], [7.677, 3.79, 14.362], [9.16, 6.843, 7.753], [8.917, 5.226, 5.702], [2.989, 2.198, 9.912], [7.916, 7.253, 10.048], [3.354, 1.25, 6.891], [6.888, 8.104, 7.735], [6.449, 7.772, 14.692], [7.098, 3.296, 6.118], [4.581, 2.198, 6.379], [8.854, 0.055, 7.545], [5.21, 8.096, 20.798], [6.089, 8.474, 17.369], [1.863, 7.658, 7.837], [8.941, 9.844, 13.439], [3.486, 5.491, 11.634], [2.918, 3.331, 15.824], [8.114, 7.74, 5.467], [9.111, 0.94, 24.437], [6.867, 1.044, 18.779], [5.532, -0.339, 19.498], [6.302, 0.938, 24.487], [9.112, 4.442, 24.434], [8.19, 7.85, 20.722], [1.372, 2.689, 22.675], [3.867, 7.938, 24.438], [6.07, 6.4, 19.332], [7.96, 4.502, 20.796], [1.709, 7.793, 18.686], [10.406, 9.687, 24.064], [1.952, 6.538, 14.156], [3.885, 2.755, 20.331], [3.862, 0.945, 24.433], [2.668, 4.368, 20.756], [7.739, 0.939, 22.964], [7.998, 2.784, 18.733], [3.903, 6.188, 22.478], [2.494, 2.48, 18.776], [9.118, 7.94, 24.438], [1.652, 2.328, 16.162], [0.199, 8.718, 19.522], [3.859, 4.442, 24.438], [6.301, 4.438, 24.488], [3.897, 2.696, 22.478], [6.552, 4.412, 18.918], [5.156, 6.189, 24.064], [6.643, 8.33, 19.363], [2.491, 4.44, 22.962], [9.204, 2.628, 20.369], [9.325, 5.98, 20.276], [4.35, 6.254, 20.473], [6.622, 2.689, 22.674], [10.409, 6.189, 24.059], [-0.013, 4.128, 20.265], [5.519, 4.945, 17.321], [0.531, 0.324, 17.473], [2.373, 1.13, 10.981], [9.148, 2.688, 22.48], [1.555, 4.449, 18.908], [9.589, 5.674, 16.675], [7.739, 4.439, 22.964], [3.845, 9.643, 20.417], [9.151, 9.688, 22.48], [1.052, 4.44, 24.485], [8.496, 5.788, 18.426], [9.417, 9.882, 20.336], [1.052, 0.938, 24.491], [6.308, 7.94, 24.489], [6.625, 9.688, 22.672], [5.151, 2.689, 24.062], [5.199, 4.414, 20.498], [0.603, 7.009, 16.997], [6.627, 6.19, 22.677], [5.159, 9.687, 24.062], [1.375, 9.69, 22.676], [3.902, 9.686, 22.481], [5.614, -0.157, 14.759], [9.152, 6.19, 22.478], [0.745, 9.13, 15.218], [2.494, 7.94, 22.964], [2.488, 0.94, 22.964], [3.114, 0.955, 20.915], [6.669, 2.574, 14.434], [1.378, 6.191, 22.67], [0.668, 6.237, 19.477], [10.402, 2.688, 24.064], [2.648, 9.77, 18.776], [7.744, 7.939, 22.965], [1.058, 7.938, 24.487], [2.698, 7.898, 20.707], [8.067, 7.077, 12.693], [4.008, 5.924, 17.131], [1.331, 10.083, 11.122], [1.732, 7.586, 15.567], [9.676, 1.388, 15.514], [2.143, 0.796, 17.607], [6.495, 0.708, 16.896], [2.778, 3.97, 14.345], [5.691, 7.292, 11.67], [8.597, 3.932, 15.731], [3.14, 6.096, 18.85], [4.226, 2.48, 16.078], [10.397, 1.083, 20.176], [7.836, 1.014, 20.842], [10.38, 3.049, 15.944], [2.975, 0.072, 16.333], [0.36, 4.64, 14.997], [0.058, 4.025, 17.57], [2.729, 4.555, 16.914], [10.242, -0.038, 14.574], [5.648, 1.581, 15.485], [0.738, 0.713, 13.431], [8.068, 9.8, 18.871], [6.897, 5.213, 14.18], [8.285, 9.508, 15.86], [6.601, 9.251, 15.808]]}, "run_times": ["melt and quench of 2 cells with the learned potential PET-MAD, 64 runs (170 atoms): 2,516 to 6,238 s each on 4 vCPUs (AMD EPYC, Intel Xeon).", "r²SCAN relaxation, 128 runs (170 atoms): 104 to 777 s each on 16 vCPUs (AMD EPYC, Intel Xeon).", "HSE06 single point, 4 runs (170 atoms): 717 to 987 s each on 16 vCPUs (AMD EPYC, Intel Xeon)."]}